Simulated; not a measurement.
{"reaction": "W(SiMe3)Cl5 → WCl5 + SiMe3", "what": "Loss of SiMe3 from pentachloro(trimethylsilyl)tungsten as a radical, in the gas", "ligands": {"SiMe3": "trimethylsilyl"}, "about": "Each species is calculated as one uncharged molecule in vacuum, in its lowest form found, whatever its form in a real solid, liquid or vapour. Molecules are chosen to fill series, and some have never been made.", "series": ["Loss of X from WCl5X as a radical, in the gas"], "method": {"program": "The DFT code, in Gaussian basis sets, with all electrons and scalar relativity (X2C).", "structures": "Shapes, conformers and spins were searched with the learned potential OrbMol-v2. The lowest few of each spin were then relaxed in PBE0-D3(BJ), which also gave the harmonic vibrations. That used x2c-TZVPPall on C and H, and the energies' basis on other atoms.", "energies": "Single points on those structures, each with a search for lower electronic states, in x2c-TZVPPall (quadruple zeta from K on) with added diffuse functions, and with no counterpoise correction. Open shells are unrestricted, and so is a singlet where that lowers it. Each species has the spin that is lowest in ωB97M-V, which is the main method. ωB97M(2) is a double hybrid. Its second-order term can fail badly for a partly filled d shell, above all in the first row.", "CCSD(T)": "On restricted Hartree–Fock orbitals, in x2c-TZVPPall, plus MP2's change on going to x2c-QZVPPall with added diffuse functions. Hf to Hg instead have cc-pwCVTZ-PP and cc-pwCVQZ-PP, with core potentials. The valence is correlated, with any shells just under it, and the rest is frozen. It isn't extrapolated to a complete basis.", "thermal_terms": "An ideal gas at 1 bar, of rigid rotors with PBE0-D3(BJ)'s unscaled harmonic vibrations. The entropy of modes under about 100 cm⁻¹ is damped by Grimme's formula. Only one conformer counts, so entropies and free energies of floppy molecules are rough. All the methods share these terms, and the spin–orbit shift.", "charges_and_bond_orders": "Intrinsic charges and spin populations come from the DFT code's own form of intrinsic atomic orbitals, and bond orders are Wiberg–Mayer indices in similar orbitals.", "spin_orbit_coupling": "Its shift is that of self-consistent two-component PBE0, in a triple-zeta basis with spin–orbit core potentials on heavy atoms. A light degenerate radical has its first-order lowering instead, and a free F, Cl or Br atom has its hydride's shift plus that lowering (an atom's from the DFT code's built-in PBE atom)."}, "check_against_measurements": "This reaction counts as unchecked, as the check had too few cases like it. On 30 measured transition metals' bond enthalpies (nearly all to F, Cl or methyl, and none of them to Zr or Hf), ωB97M-V is off by a mean of 18 kJ/mol (4.8%), and passes the marks that were set beforehand.", "check_of_the_search": "Of 139 random reactions that were searched again, with 2.5 times the effort and other random starts, 0 of 263 species and 2 of 32 saddles came out over 4 kJ/mol lower. The largest fall in a barrier was 41 kJ/mol (13%). The reaction enthalpies moved by a mean of 0.1 kJ/mol (0.04%). That leaves out 1 whose repeat hadn't ended.", "doubts": ["WCl5 has a degenerate ground state, whose spin–orbit lowering (about 13 kJ/mol to first order) is treated only roughly, and may be missed in part or wholly. Every method shares that error."], "products_less_reactants": {"enthalpy_at_298_K_kJ_per_mol": {"ωB97M-V": 143.8, "PBE0-D3(BJ)": 132.7, "r²SCAN-D4": 123.7, "ωB97M(2)": 152.3, "CCSD(T)": 145.8}, "agreement": "The 5 values agree on its sign. They span 29 kJ/mol, or 20% of ωB97M-V's.", "its_parts_kJ_per_mol": {"ωB97M-V electronic energy": 156.3, "spin–orbit shift": -5.5, "PBE0-D3(BJ) zero-point energy": -6.3, "heating to 298 K": -0.7}, "PBE0-D3(BJ)_entropy_at_298_K_J_per_mol_K": 177, "ωB97M-V_Gibbs_energy_at_1_bar_kJ_per_mol": {"298 K": 91, "500 K": 53, "700 K": 16}, "D3(BJ)_dispersion's_part_of_PBE0's_value_kJ_per_mol": 34.2}, "the_broken_bond_in_PBE0-D3(BJ)": {"ligand": "SiMe3", "distances_Å": {"W–Si": 2.616}, "bond_order": 0.58, "relaxed_force_constant_N_per_m": 83, "ligand's_intrinsic_charge_e": 0.21, "ligand's_Bader_charge_e": 0.55, "electronic_energy_to_part_the_unrelaxed_fragments_kJ_per_mol": 210, "their_relaxation_afterwards_kJ_per_mol": {"the rest": -60, "the ligand": -5}}, "ceilings_on_the_rate": {"method": "A rough ceiling, as no path was searched: the equilibrium constant, times the rate at which the two products would rejoin if every collision of hard spheres 5 Å across did so, and at most kT/h. A barrier to rejoining, a change of spin or the need to line up makes the real rate lower, perhaps by powers of ten. It's the forward rate alone, in the high-pressure limit, so a small molecule at a reactor's pressure can be far slower, and a surface far faster. The rates aren't checked against measurements, and an error of 10 kJ/mol changes one 8-fold at 300 °C. The methods share their entropies, whose error can be tenfold too, and isn't in the spread.", "200 °C": {"log10_of_the_rate_per_s": {"ωB97M-V": 3.3, "PBE0-D3(BJ)": 4.5, "r²SCAN-D4": 5.5, "ωB97M(2)": 2.3, "CCSD(T)": 3.0}, "spread_across_methods_in_powers_of_ten": 3.2, "in_ωB97M-V": {"set_by": "the products' parting", "ΔH_kJ_per_mol": 141, "log10_of_the_prefactor_of_exp(−ΔH/RT)_per_s": 18.8}}, "300 °C": {"log10_of_the_rate_per_s": {"ωB97M-V": 6.0, "PBE0-D3(BJ)": 7.1, "r²SCAN-D4": 7.9, "ωB97M(2)": 5.3, "CCSD(T)": 5.9}, "spread_across_methods_in_powers_of_ten": 2.6, "in_ωB97M-V": {"set_by": "the products' parting", "ΔH_kJ_per_mol": 140, "log10_of_the_prefactor_of_exp(−ΔH/RT)_per_s": 18.8}}, "400 °C": {"log10_of_the_rate_per_s": {"ωB97M-V": 8.0, "PBE0-D3(BJ)": 8.8, "r²SCAN-D4": 9.5, "ωB97M(2)": 7.3, "CCSD(T)": 7.8}, "spread_across_methods_in_powers_of_ten": 2.2, "in_ωB97M-V": {"set_by": "the products' parting", "ΔH_kJ_per_mol": 138, "log10_of_the_prefactor_of_exp(−ΔH/RT)_per_s": 18.7}}}, "species": [{"species": "W(SiMe3)Cl5", "name": "pentachloro(trimethylsilyl)tungsten", "formula": "C3H9Cl5SiW", "spin": "singlet", "starts_relaxed": {"by the learned potential": 12, "by DFT, until clearly higher": 1}, "in_PBE0-D3(BJ)": {"bonds_to_the_centre": [{"ligand": "SiMe3", "count": 1, "distances_Å": {"W–Si": 2.616}, "bond_order": 0.58, "relaxed_force_constant_N_per_m": 83, "ligand's_intrinsic_charge_e": 0.21}, {"ligand": "Cl", "count": 3, "distances_Å": {"W–Cl": 2.256}, "bond_order": 0.98, "relaxed_force_constant_N_per_m": 244, "ligand's_intrinsic_charge_e": -0.22}, {"ligand": "Cl", "count": 1, "distances_Å": {"W–Cl": 2.288}, "bond_order": 0.85, "relaxed_force_constant_N_per_m": 226, "ligand's_intrinsic_charge_e": -0.32}, {"ligand": "Cl", "count": 1, "distances_Å": {"W–Cl": 2.445}, "bond_order": 0.61, "relaxed_force_constant_N_per_m": 105, "ligand's_intrinsic_charge_e": -0.36}], "angles_degrees": {"Cl–W–Cl": [78, 89, 91, 92, 99, 102, 155, 178], "Cl–W–Si": [63, 80, 120, 141]}, "centre's_charge_e": {"intrinsic": 1.11, "Bader": 1.89}, "dipole_moment_D": 3.17, "highest_filled_level_eV": -6.77, "orbital_gap_eV": 2.61, "zero_point_energy_kJ_per_mol": 310.7, "entropy_at_298_K_J_per_mol_K": 566, "strongest_harmonic_infrared_bands_[cm⁻¹,km/mol]": [[387, 119], [400, 72], [719, 114], [843, 249], [863, 106]], "atoms_Å": "W 0.000 0.000 0.000; C -2.534 2.100 -2.071; Si -2.070 1.562 -0.348; C -3.617 1.296 0.654; C -1.064 2.965 0.462; H -1.684 2.468 -2.643; H -3.007 1.291 -2.626; H -3.257 2.916 -1.974; H -4.180 2.235 0.643; H -4.240 0.519 0.212; H -3.416 1.035 1.692; H -1.742 3.826 0.412; H -0.824 2.790 1.510; H -0.154 3.231 -0.074; Cl -0.936 -0.126 2.049; Cl 0.679 -2.113 -0.350; Cl 0.585 1.013 -1.929; Cl 1.898 0.835 0.967; Cl -1.982 -0.987 -1.037"}}, {"species": "WCl5", "name": "tungsten pentachloride", "formula": "Cl5W", "spin": "doublet", "⟨S²⟩_in_ωB97M-V": 0.755, "starts_relaxed": {"by the learned potential": 16, "by DFT, until clearly higher": 6}, "in_PBE0-D3(BJ)": {"bonds_to_the_centre": [{"ligand": "Cl", "count": 2, "distances_Å": {"W–Cl": 2.3}, "bond_order": 0.88, "relaxed_force_constant_N_per_m": 226, "ligand's_intrinsic_charge_e": -0.32}, {"ligand": "Cl", "count": 2, "distances_Å": {"W–Cl": 2.233}, "bond_order": 1.04, "relaxed_force_constant_N_per_m": 250, "ligand's_intrinsic_charge_e": -0.21}, {"ligand": "Cl", "count": 1, "distances_Å": {"W–Cl": 2.219}, "bond_order": 1.07, "relaxed_force_constant_N_per_m": 264, "ligand's_intrinsic_charge_e": -0.18}], "angles_degrees": {"Cl–W–Cl": [89, 91, 116, 122, 177]}, "centre's_charge_e": {"intrinsic": 1.24, "Bader": 2.3}, "centre's_intrinsic_spin_population": 0.86, "dipole_moment_D": 0.67, "highest_filled_level_eV": -6.97, "orbital_gap_eV": 2.32, "zero_point_energy_kJ_per_mol": 17.0, "entropy_at_298_K_J_per_mol_K": 407, "strongest_harmonic_infrared_bands_[cm⁻¹,km/mol]": [[120, 22], [369, 156], [397, 149], [417, 9], [426, 81]], "atoms_Å": "W 0.000 0.000 0.000; Cl 0.737 0.326 -2.154; Cl -2.106 0.159 -0.725; Cl -0.787 -0.233 2.148; Cl 1.057 -1.947 0.122; Cl 0.979 1.917 0.596"}}, {"species": "SiMe3", "name": "trimethylsilyl radical", "formula": "C3H9Si", "smiles": "C[Si](C)C", "spin": "doublet", "⟨S²⟩_in_ωB97M-V": 0.751}], "run_times": ["search over shapes, conformers and spins, with the learned potential OrbMol-v2, 3 runs (6 to 19 atoms): 15 to 95 s each on 4 vCPUs (AMD EPYC).", "PBE0-D3(BJ) relaxations and vibrations, in the DFT code (19 atoms): 778 s on 16 vCPUs (AMD EPYC).", "single points in four functionals, with PBE0's charges and bond orders, in the DFT code (19 atoms): 500 s on 16 vCPUs (AMD EPYC).", "PBE0-D3(BJ) relaxations and vibrations, in the DFT code, 2 runs (6 to 13 atoms): 36 to 1,772 s each on 4 vCPUs (AMD EPYC).", "single points in four functionals, with PBE0's charges and bond orders, in the DFT code, 2 runs (6 to 13 atoms): 38 to 186 s each on 4 vCPUs (AMD EPYC).", "PBE0 single points without and with spin–orbit coupling, in the DFT code (19 atoms): 102 s on 8 vCPUs (AMD EPYC).", "CCSD(T) in a triple-zeta basis, and MP2 in a quadruple-zeta one, in the DFT code (19 atoms): 43 s on one H200.", "PBE0 single points without and with spin–orbit coupling, in the DFT code, 2 runs (6 to 13 atoms): 22 to 89 s each on 4 vCPUs (AMD EPYC).", "CCSD(T) in a triple-zeta basis, and MP2 in a quadruple-zeta one, in the DFT code, 2 runs (6 to 13 atoms): 49 to 639 s each on 16 vCPUs (AMD EPYC).", "PBE0-D3(BJ) single points of the two unrelaxed fragments, in the DFT code (6 atoms): 32 s on 8 vCPUs (AMD EPYC)."]}